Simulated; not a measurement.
{"formula": "La2NHTe", "space_group": "I-4m2", "property": "elastic stiffness", "method": {"name": "r²SCAN, from the stresses under strains of about 1% with the atoms relaxed, at 0 K", "program": "dft", "known_error": "In our tests of r²SCAN on semiconductors and insulators without moments, the bulk modulus was typically 6% from the measured one (167 crystals), and the shear modulus 4%, mostly too high (57)."}, "notes": ["The constants are the independent ones, in Voigt's notation, with x along a and y in the plane of a and b.", "The first three moduli are a polycrystal's, as Hill's means of Reuss's and Voigt's bounds, and they give the sound speeds and the Debye temperature. The hydrostatic bulk modulus is a single crystal's, in the limit of zero pressure. The minimum conductivity is Cahill's estimate of what vibrations alone would carry in the same solid fully disordered, at high temperature, and isn't the crystal's.", "An elastically stable crystal can still have unstable vibrations.", "The values leave out spin–orbit coupling.", "The remaining notes are on the crystal's structure and ground state.", "With spin–orbit coupling a gap in r²SCAN is usually too narrow, so it needn't be nearer the real one than the gap without."], "caution": "The crystal's structure or ground state is in some doubt; see the notes after the results.", "structure": {"cell": {"a": 4.05, "c": 13.44}, "sites": [["La", "4e", 0, 0, 0.3465], ["N", "2c", 0, 0.5, 0.25], ["H", "2d", 0, 0.5, 0.75], ["Te", "2a", 0, 0, 0]], "relaxed_in": "r²SCAN", "starting_structure": "a calculated one from the Alexandria database"}, "values": {"bulk_modulus_GPa": 66.5, "shear_modulus_GPa": 34.7, "young_modulus_GPa": 88.8, "poisson_ratio": 0.28, "elastically_stable": true, "elastic_constants_GPa": {"C11": 142, "C12": 27.6, "C13": 39.6, "C33": 104, "C44": 26.8, "C66": 33.3}, "density_g_per_cm3": 6.34, "hydrostatic_bulk_modulus_GPa": 66.1, "bulk_modulus_bounds_GPa": [66.1, 66.8], "shear_modulus_bounds_GPa": [33.4, 36.1], "universal_anisotropy_index": 0.42, "bulk_over_shear_modulus": 1.91, "young_moduli_along_x_y_z_GPa": [126, 126, 85.3], "linear_compressibilities_along_x_y_z_per_TPa": [4.44, 4.44, 6.25], "longitudinal_sound_speed_km_per_s": 4.22, "transverse_sound_speed_km_per_s": 2.34, "mean_sound_speed_km_per_s": 2.61, "debye_temperature_K": 277, "minimum_lattice_thermal_conductivity_W_per_m_K": 0.63}, "ground_state": {"method": "r²SCAN", "program": "dft", "energy_above_hull_meV_per_atom": 0, "magnetic_order": "none"}, "notes_on_the_results": {"notes": ["The remaining notes are on the crystal's structure and ground state.", "Without spin–orbit coupling, a narrow gap in r²SCAN of a compound of Sb, Te, Hg or Tl can be too wide as well as too narrow."]}, "run_times": {"this_property": ["r²SCAN relaxation in a fixed cell for the elastic constants, 5 runs (5 atoms, 147 k-points): from 9 s (1 step) to 35 s (5 steps) on 4 vCPUs (Intel Xeon), summing to 1.9 min."]}}